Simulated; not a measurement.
{"formula": "Ca2La3Ru", "space_group": "Immm", "property": "orbital make-up of the electronic states", "method": {"name": "r²SCAN, with Löwdin's projections of the states", "program": "our DFT code", "known_error": "In our tests on 61 crystals, our DFT code and VASP agreed within 0.05 eV on a centre and 1 point on a share nine times in ten, but another choice of orbitals often changes a share by 10 to 60% of itself, and typically moves a centre by 0.1 eV, or by 0.3 for an early metal's d and 0.7 for a metal's p."}, "notes": ["Our DFT code projects the states on free atoms' orbitals, made orthogonal by Löwdin's method, and our own script averages over energy, so counts and shares are approximate.", "A shell's centre is the mean energy of the middle 80% of its filled states, over all its element's atoms, and its marks are the means around their 10% and 90% points. Its count includes its share of the bonds, so a formally empty shell has one too.", "Energies are from the Fermi level, and states are counted down to −12 eV, or −17 for La 5d. A shell may have gaps between its marks, so its centre is a mean and needn't be a level. Weight in a distant band can pull a mark far out, and the centre too.", "Densities of states are of both spins, and are converged to about 5%, except beside narrow peaks and in dips. Those at the Fermi level are averaged over about 0.1 eV, so beside a steep edge they take in its tail.", "The rest of the states lies in shells that aren't named, such as most elements' outer s, or in no orbital, as between the atoms. Most metals' empty p shells aren't projected on, so their neighbours' counts and shares take in part of that weight.", "The empty d shell of Ca is projected on for the shares, and not for the counts.", "The d shells of Ca and La are wide enough to take in part of the neighbours' states, so their weight in the filled states and at the Fermi level can be too high.", "The f shell of La is empty in the free atom, so its count is mixed in from other states, and its weight in the filled states and at the Fermi level depends much on the projection."], "values": {"filled_shells": {"La 5d": {"electrons_per_atom": 2.2, "centre_eV": -1.46, "lower_mark_eV": -2.8, "upper_mark_eV": -0.2}, "La 4f": {"electrons_per_atom": 0.2, "centre_eV": -1.65, "lower_mark_eV": -2.7, "upper_mark_eV": -0.2}, "Ru 4d": {"electrons_per_atom": 7.4, "centre_eV": -2.29, "lower_mark_eV": -3.0, "upper_mark_eV": -1.5}}, "states_at_the_fermi_level_per_eV_per_atom": 1.18, "mean_states_per_eV_per_atom_in_ranges_from_the_fermi_level": {"−1.5 to 0 eV": 0.81, "−0.3 to 0 eV": 0.94, "0 to 0.3 eV": 1.18, "0 to 1.5 eV": 1.64}, "shares_at_the_fermi_level_percent": {"La 5d": 52, "Ca 3d": 18, "La 4f": 4, "Ru 4d": 3, "the rest": 22}, "states_at_the_fermi_level_per_eV_per_atom_of_its_element": {"Ca 3d": 0.65, "La 5d": 1.22, "La 4f": 0.1, "Ru 4d": 0.24}}, "structure": {"cell": {"a": 4.063, "b": 5.646, "c": 19.937}, "sites": [["Ca", "4i", 0, 0, 0.2008], ["La", "2a", 0, 0, 0], ["La", "4i", 0, 0, 0.4026], ["Ru", "2d", 0.5, 0, 0.5]], "relaxed_in": "r²SCAN", "starting_structure": "a calculated one from the Alexandria database"}, "ground_state": {"method": "r²SCAN", "program": "our DFT code", "energy_above_hull_meV_per_atom": 46, "magnetic_order": "none"}, "notes_on_the_results": {"notes": ["Within 1.5 eV of the Fermi level the density of states, per eV and atom and averaged over about 0.1 eV, is highest (2.16) at +1.20 eV. Within 1.5 eV of the Fermi level it is lowest (0.60) at −1.00 eV."]}, "run_times": {"this_property": ["Our DFT code, r²SCAN single point with density of states, 2 runs (6 atoms, 9×9×9 k-mesh, 17×17×17 k-mesh for the density of states): 58 s each on 16 vCPUs (AMD EPYC).", "Of these, the runs added for the analysis of the shells (methods run: r²SCAN) used 15 vCPU-minutes.", "Of these, the runs added for the analysis of the Fermi level (methods run: r²SCAN) used 15 vCPU-minutes.", "A calculation may also rest on runs that weren't added for it."]}}